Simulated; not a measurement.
{"formula": "MgB2", "space_group": "P6/mmm", "property": "the optical frequencies, with the atoms that move in each", "method": {"name": "lattice dynamics at Γ, starting from the crystal as relaxed in revTPSS", "program": "VASP 6.6.1", "run_in": "revTPSS", "as_run": ["VASP calculated the vibrations at Γ from displacements in revTPSS, for the relaxed crystal."], "in_general": "The harmonic frequencies at the zone centre of the primitive cell are calculated in the ground state's own method and magnetic order, for a metal or an insulator. They leave out the longitudinal shift, anharmonicity and the rest of the zone, so they can't show that a crystal is stable. Against 15 or more crystals' measurements, r²SCAN's and HSE06's highest frequency was typically 2 or 3% off, more if soft. Our DFT code gives the force constants, or VASP the forces on displaced atoms, from which our own scripts take them. The scripts impose the crystal's symmetry and the acoustic sum rule, and find the modes."}, "notes": ["VASP calculated the vibrations at Γ from displacements in revTPSS, for the relaxed crystal."], "structure": {"cell": {"a": 3.068, "c": 3.499}, "sites": [["Mg", "1a", 0, 0, 0], ["B", "2d", "1/3", "2/3", 0.5]], "relaxed_in": "revTPSS", "starting_structure": "a measured one from the Crystallography Open Database"}, "values": {"lowest_optical_vibration_at_Γ_in_cm⁻¹": 346, "highest_vibration_at_Γ_without_the_longitudinal_shift_in_cm⁻¹": 687}, "notes_on_the_results": {"notes": ["Optical vibrations at Γ in cm⁻¹, each with the element that has the largest share of its kinetic energy: 346 (×2, 53% B), 414 (53% B), 542 (×2, 100% B), 687 (100% B).", "Each element's frequency in cm⁻¹, if one of its atoms moved in every primitive cell, all in step, with the other atoms held, as a root mean square over sites and directions: Mg 254 and B 461. That leaves out the forces between an atom and its own copies, the nearest 3.1 Å away, so an atom that moved alone could be far faster. The root mean square of all the frequencies at Γ, with the three acoustic ones as zero, is 404 cm⁻¹."]}, "run_times": {"this_calculation": ["VASP, revTPSS forces in one displaced cell for Γ phonons, 4 runs (3 atoms, 8,379 k-points): 18 s to 1.8 min each on 16 vCPUs, summing to 3.6 min."]}}